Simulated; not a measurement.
{"formula": "Ta4C3N", "space_group": "Pm-3m", "property": "surface energy and work function", "of": {"face": "(2 1 0)", "terminations": ["Ta2C2, with Ta2CN at 0.99 Å beneath it as cut", "Ta2CN, with Ta2C2 at 0.99 Å beneath it as cut"]}, "method": {"name": "r²SCAN on a slab", "program": "dft", "known_error": "In our r²SCAN tests, work functions were 0.2 eV too low on average and up to 0.7 (37 faces of 16 crystals), and five elements' mean surface energies within 21% of measurement; compounds' are untested."}, "notes": ["The surface stress is rough: in our test on one face of a metal, it went from 0.8 to 1.9 N/m with the mesh and the thickness.", "The cut breaks 45.3 Ta–Ta (3.14 Å), 20.4 Ta–C (2.22 Å) and 6.8 Ta–N (2.22 Å) bonds per nm², for the two new faces together.", "The slab's two sides differ, so its energy and stress are their means, and any pair of numbers is in the order of the terminations.", "The slab is bare and stoichiometric. A learned potential (PET-OMat) chose its cut and starting positions, from which r²SCAN relaxed it, with its middle held. A reconstruction may have been missed, and no other thickness was tried.", "The values leave out spin–orbit coupling."], "values": {"mean_surface_energy_J_per_m2": 2.34, "work_function_eV": [3.85, 3.55], "mean_tensile_surface_stress_averaged_over_directions_N_per_m": 1.9, "outer_atoms_move_out_from_slab_middle_A": [{"Ta": -0.22, "C": 0.04}, {"Ta": -0.25, "N": -0.06, "C": 0.01}]}, "structure": {"cell": {"a": 4.445}, "sites": [["Ta", "1a", 0, 0, 0], ["Ta", "3c", 0, 0.5, 0.5], ["C", "3d", 0.5, 0, 0], ["N", "1b", 0.5, 0.5, 0.5]], "relaxed_in": "r²SCAN", "starting_structure": "an ordered model of a disordered alloy, made by putting other elements into a structure from the Materials Project or the Crystallography Open Database and relaxing it with the learned potential PET-OMat", "slab": {"atoms": 48, "thickness_A": 11.9, "surface_cell": {"a": 4.45, "b": 9.94, "gamma": 90.0}}}, "ground_state": {"method": "r²SCAN", "program": "dft", "energy_above_hull_meV_per_atom": 81, "magnetic_order": "none"}, "notes_on_the_results": {"notes": ["Another cut of this face gives 2.47 J/m², as the mean of its two sides."]}, "run_times": {"this_property": ["The learned potential PET-OMat, first guess at the structure, which DFT may not use (8 atoms): 7 s on 4 vCPUs (Intel Xeon).", "The learned potential PET-OMat, screening and relaxations of candidate slabs, 3 runs (at most 112 atoms): from 34 s to 46 s (both of those: 1 face) on 16 vCPUs, summing to 2.0 min.", "r²SCAN relaxation in a fixed cell, 4 runs (cell with vacuum): from 11 s (24 atoms, 81 k-points, 6 steps) to 4.2 min (32 atoms, 54 k-points, 7 steps) on 16 vCPUs, summing to 6.9 min.", "r²SCAN single point, 4 runs (cell with vacuum): from 16 s (24 atoms, 169 k-points) to 90 s (48 atoms, 78 k-points) on 16 vCPUs, summing to 4.0 min.", "r²SCAN single point, 3 runs (8 atoms): from 14 s (2,535 k-points) to 34 s (2,574 k-points) on 4 vCPUs (AMD EPYC), summing to 73 s.", "Together these used 3.5 vCPU-hours.", "These runs were for 4 cuts of its faces together."]}}